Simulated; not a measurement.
{"formula": "Fe3RuIr12", "space_group": "P4/mmm", "property": "orbital make-up of the electronic states", "method": {"name": "r²SCAN, with Löwdin's projections of the states", "program": "our DFT code", "known_error": "In our tests on 61 crystals, our DFT code and VASP agreed within 0.05 eV on a centre and 1 point on a share nine times in ten, but another choice of orbitals often changes a share by 10 to 60% of itself, and typically moves a centre by 0.1 eV, or by 0.3 for an early metal's d and 0.7 for a metal's p."}, "notes": ["Our DFT code projects the states on free atoms' orbitals, made orthogonal by Löwdin's method, and our own script averages over energy, so counts and shares are approximate.", "A shell's centre is the mean energy of the middle 80% of its filled states, over all its element's atoms, and its marks are the means around their 10% and 90% points. Its count includes its share of the bonds, so a formally empty shell has one too.", "Energies are from the Fermi level, and states are counted down to −12 eV. A shell may have gaps between its marks, so its centre is a mean and needn't be a level. Weight in a distant band can pull a mark far out, and the centre too.", "Densities of states are of both spins, and are converged to about 5%, except beside narrow peaks and in dips. Those at the Fermi level are averaged over about 0.1 eV, so beside a steep edge they take in its tail.", "The rest of the states lies in shells that aren't named, such as most elements' outer s, or in no orbital, as between the atoms. Most metals' empty p shells aren't projected on, so their neighbours' counts and shares take in part of that weight.", "These states are calculated without spin–orbit coupling, which would split Ir 5d.", "The remaining notes are on the crystal's structure and ground state.", "r²SCAN puts the magnetic metals Cr, Fe and Co too low in energy beside many of their compounds, so one that has been made can seem unstable, most of all where that element is among its competing phases.", "r²SCAN can give a metal moments that are too large, or that the real one lacks, and can choose the wrong order."], "caution": "The crystal's structure or ground state is in some doubt; see the notes after the results.", "structure": {"cell": {"a": 3.808, "c": 15.291}, "sites": [["Fe", "1a", 0, 0, 0], ["Fe", "2g", 0, 0, 0.2466], ["Ru", "1b", 0, 0, 0.5], ["Ir", "1c", 0.5, 0.5, 0], ["Ir", "1d", 0.5, 0.5, 0.5], ["Ir", "2h", 0.5, 0.5, 0.25], ["Ir", "4i", 0, 0.5, 0.1249], ["Ir", "4i", 0, 0.5, 0.3757]], "relaxed_in": "r²SCAN", "starting_structure": "a calculated one from the Alexandria database"}, "values": {"filled_shells": {"Fe 3d": {"electrons_per_atom": 6.5, "centre_eV": -3.57, "lower_mark_eV": -5.9, "upper_mark_eV": -1.0}, "Ru 4d": {"electrons_per_atom": 7.2, "centre_eV": -3.55, "lower_mark_eV": -6.7, "upper_mark_eV": -0.8}, "Ir 5d": {"electrons_per_atom": 7.9, "centre_eV": -3.6, "lower_mark_eV": -6.5, "upper_mark_eV": -0.8}}, "states_at_the_fermi_level_per_eV_per_atom": 0.8, "mean_states_per_eV_per_atom_in_ranges_from_the_fermi_level": {"−1.5 to 0 eV": 1.08, "−0.3 to 0 eV": 0.95, "0 to 0.3 eV": 0.71, "0 to 1.5 eV": 0.94}, "shares_at_the_fermi_level_percent": {"Ir 5d": 69, "Fe 3d": 14, "Ru 4d": 8, "the rest": 9}, "states_at_the_fermi_level_per_eV_per_atom_of_its_element": {"Fe 3d": 0.61, "Ru 4d": 0.99, "Ir 5d": 0.73}}, "ground_state": {"method": "r²SCAN", "program": "our DFT code", "energy_above_hull_meV_per_atom": 13, "magnetic_order": "antiferromagnetic"}, "notes_on_the_results": {"notes": ["Within 1.5 eV of the Fermi level the density of states, per eV and atom and averaged over about 0.1 eV, is highest (1.57) at +1.45 eV. Within 1.5 eV of the Fermi level it is lowest (0.68) at +0.30 eV.", "The remaining notes are on the crystal's structure and ground state.", "In its magnetic order, a distortion strains the crystal by up to 0.2%, which is averaged out in the structure that is given."]}, "run_times": {"this_property": ["Our DFT code, r²SCAN single point with density of states (32 atoms, 225 k-points, 1,377-point k-mesh for the density of states, spin-polarised): 11 min on 16 vCPUs (Intel Xeon)."]}}